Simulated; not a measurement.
{"formula": "CuHg2AlTe4", "space_group": "Pmn2_1", "property": "point defect", "of": {"defect": "Li on Hg's site"}, "method": {"name": "r²SCAN+rVV10 supercell at one k-point, searched from several starting structures in PBEsol, corrected for its size, and set against HSE06's band edges", "program": "VASP 6.6.1, with our DFT code for the band edges and the permittivity, and pydefect 0.10.1 for the correction", "known_error": "Twenty-four acceptors' levels were 0.26 eV from measured ones on average, and mostly too deep; formation energies were 0.5 eV off for Schottky and Frenkel pairs, nearly all in halides, and a like calculation of neutral oxygen vacancies was 0.8 eV off."}, "notes": ["Charges from +1 to −1 were calculated, in a supercell of 48 atoms whose images lie 10.6 Å apart. There, at one mean-value k-point, away from Γ, VASP relaxed eight defect structures with PBEsol, and then, with r²SCAN+rVV10, the best at each charge that the defect held. A relaxation stops, often at its first step in the second functional, once it is predicted to gain under 4 meV more in the first or 8 meV in the second, and that gain is counted. One that runs out of steps may have up to 50 meV left. The size correction (after Kumagai and Oba) uses a static permittivity of 13.6 to 15.5 by axis, from our DFT code's perturbation theory with r²SCAN. That functional gives this crystal a direct gap of only 0.54 eV, so the permittivity is a rough one, from a coarse k-mesh that avoids the points of high symmetry.", "Only the nearest neighbours are listed, so longer bonds may be left out.", "The remaining notes are on the crystal's structure and ground state.", "The ground state's two gaps alone don't show whether spin–orbit coupling has inverted the bands.", "r²SCAN+rVV10 puts Cu's and Ag's filled d levels too high, so such a compound's gap is typically 0.6 to 1.1 eV too narrow, and can close.", "With spin–orbit coupling a gap in r²SCAN+rVV10 is usually too narrow, unless the bands are inverted, so it needn't be nearer the real one than the gap without."], "values": {"host_band_gap_eV": 1.01, "stable_charges": [0, -1], "transition_levels": [{"charges": "0/-1", "above_valence_band_eV": 0.03, "below_conduction_band_eV": 0.98, "kind": "shallow acceptor"}], "formation_energy_with_fermi_level_at_valence_band_top_eV": {"0": 0.46, "-1": 0.49}, "formation_energy_with_fermi_level_in_mid_gap_eV": -0.01, "growth_for_these_energies": {"favours_the_defect": "most", "chemical_potentials_from_elements_at_0_K_eV": {"Li": -1.85, "Hg": -0.32}, "in_equilibrium_with": ["the phases into which the crystal would decompose, in its place", "solid HgTe from the Materials Project", "solid CuAlTe₂ from the Materials Project", "solid CuTe from the Materials Project", "solid LiAlTe₂ from the Materials Project"]}}, "structure": {"cell": {"a": 8.758, "b": 7.67, "c": 7.291}, "sites": [["Cu", "2a", 0, 0.1577, 0], ["Hg", "4b", 0.2475, 0.3282, 0.4918], ["Al", "2a", 0, 0.8324, 0.4999], ["Te", "2a", 0, 0.1446, 0.6475], ["Te", "2a", 0, 0.8524, 0.1398], ["Te", "4b", 0.244, 0.3191, 0.1053]], "relaxed_in": "r²SCAN+rVV10", "starting_structure": "a calculated one from the Alexandria database"}, "ground_state": {"method": "r²SCAN+rVV10", "program": "our DFT code", "energy_above_hull_meV_per_atom": 7, "magnetic_order": "none"}, "notes_on_the_results": {"notes": ["Aligned by the mean electrostatic potential, HSE06's valence-band top lies 0.31 eV below r²SCAN+rVV10's, and its conduction-band bottom 0.18 eV above r²SCAN+rVV10's, whose gap is 0.52 eV with the supercell's settings. These values leave out spin–orbit coupling, which narrows the ground state's gap by 0.19 eV. Unless it is said below, a deep level stays put while those edges move, so its depth changes by that edge's shift.", "The level (0/−1) is shallow: no deeper state of its hole was found by a search that began in PBEsol, and a hydrogen-like model with a calculated band mass of 0.52 free-electron masses binds it by roughly 0.033 eV.", "At a charge of −1, it has 4 Te at 2.73 Å, where Hg had 4 Te at 2.82 Å.", "These energies put the crystal 7 meV per atom above its competing phases of other formulas, which is within the functional's error, so it is taken as level with them, which narrows the chemical potentials' range or fixes them.", "With the Fermi level less than 0.52 eV below the conduction-band bottom its energy is below zero, so it would form until it had pushed the Fermi level back."]}, "run_times": {"this_property": ["Our DFT code, r²SCAN single point, 2 runs (16 atoms): 10 s (24 k-points) and 51 s (96 k-points) on 4 vCPUs.", "Our DFT code, r²SCAN single point with band energies, 2 runs (16 atoms): 12 s (54 k-points, bands at 4 k-points) and 19 s (48 k-points, bands at 74 k-points) on 16 vCPUs (Intel Xeon).", "Our DFT code, r²SCAN single point with band energies (16 atoms, 48 k-points, bands at 4 k-points): 52 s on 4 vCPUs (Intel Xeon Platinum 8488C).", "Our DFT code, HSE06 single point with band energies (16 atoms, 36 k-points, bands at 1 k-point): 3.7 min on 32 vCPUs (Intel Xeon).", "Our DFT code, HSE06 single point (16 atoms, 36 k-points): 1.9 min on 32 vCPUs (Intel Xeon).", "Our DFT code, r²SCAN DFPT permittivity and Born charges with their ground state (16 atoms, 3×3×3 k-mesh): 8.8 min on 16 vCPUs (AMD EPYC).", "Our DFT code, r²SCAN DFPT Γ-point phonons with their ground state (16 atoms, 3×3×3 k-mesh): 1.7 h on 16 vCPUs (AMD EPYC).", "pydefect, finite-size charge corrections, 7 runs: 2 to 4 s each on 4 vCPUs (Intel Xeon), summing to 23 s.", "Its runs, timed or not, include those on the perfect crystal, and any on an element, but not those behind its hull of competing phases."]}}